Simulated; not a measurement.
{"formula": "CH8BeF4LiNO", "space_group": "P2_1/c", "property": "band gap", "method": {"name": "HSE06, without phonons or spin–orbit coupling, but for the values that name the coupling", "program": "dft"}, "notes": ["HSE06's band edges were sought on its k-mesh, at points where the ground state's bands lie at or near their edges, and where its own levels pointed to a narrower gap. So a place that symmetry doesn't fix is usually taken from those bands, and is only rough.", "Coordinates of k are in the reciprocal axes of the conventional cell."], "values": {"band_gap_eV": 8.02, "gap_type": "indirect, but nearly direct", "valence_top_at": "near k = (0.5, 0.17, 0)", "conduction_bottom_at": "Γ", "least_direct_gap_eV": 8.04, "least_direct_gap_at": "Γ", "band_gap_with_spin_orbit_eV": 8.02}, "structure": {"cell": {"a": 12.166, "b": 4.717, "c": 9.889, "beta": 98.98}, "sites": [["Li", "4e", 0.0058, 0.1737, 0.3502], ["Be", "4e", 0.1295, 0.1724, 0.1172], ["C", "4e", 0.3412, 0.7347, 0.485], ["O", "4e", 0.4573, 0.2286, 0.2824], ["N", "4e", 0.235, 0.7338, 0.3879], ["H", "4e", 0.17, 0.7321, 0.4428], ["H", "4e", 0.2281, 0.5867, 0.8285], ["H", "4e", 0.2284, 0.5582, 0.325], ["H", "4e", 0.3403, 0.5856, 0.0536], ["H", "4e", 0.3476, 0.538, 0.543], ["H", "4e", 0.3771, 0.2399, 0.2544], ["H", "4e", 0.4109, 0.7531, 0.4289], ["H", "4e", 0.4872, 0.086, 0.7599], ["F", "4e", 0.026, 0.2086, 0.6755], ["F", "4e", 0.1199, 0.655, 0.6122], ["F", "4e", 0.1325, 0.2149, 0.4734], ["F", "4e", 0.2353, 0.2517, 0.7209]], "relaxed_in": "r²SCAN+rVV10", "starting_structure": "a measured one from the Crystallography Open Database"}, "ground_state": {"method": "r²SCAN+rVV10", "program": "dft", "energy_above_hull_meV_per_atom": 34, "band_gap_eV": 6.61, "magnetic_order": "none"}, "notes_on_the_results": {"notes": ["Spin–orbit coupling doesn't change the gap in r²SCAN on this structure, and so is taken not to change HSE06's.", "The remaining notes are on the crystal's structure and ground state.", "Its volume ends 6% smaller than in the measured structure from which it began. The calculation leaves out thermal and zero-point expansion."], "on_the_method": {"known_error": "In our tests on 19 crystals other than halides to which it gave over 6 eV, HSE06 missed the measured gap, mostly an edge of absorption, by 0.65 eV on average, and was usually too narrow."}}, "run_times": {"this_property": ["HSE06 single point with band energies (68 atoms, 12 k-points, bands at 8 k-points): 50 s on 16 vCPUs (AMD EPYC).", "r²SCAN single point, 2 runs (68 atoms): 9 s (24 k-points) and 18 s (72 k-points) on 16 vCPUs (AMD EPYC).", "r²SCAN single point with band energies, 2 runs (68 atoms, 24 k-points): 13 s (bands at 21 k-points) and 24 s (bands at 61 k-points) on 16 vCPUs (AMD EPYC).", "r²SCAN+SOC single point with band energies (68 atoms, 24 k-points, with a search for the band edges over many further k-points): 28 s on 16 vCPUs (AMD EPYC).", "Together these used 38 vCPU-minutes.", "Of these, the runs added for a study of the band edges with spin–orbit coupling (methods run: r²SCAN, r²SCAN+SOC) used 25 vCPU-minutes.", "A calculation may also rest on runs that weren't added for it."]}}